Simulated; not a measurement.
{"formula": "Na2CdPtO4", "space_group": "P2/m", "property": "electric field gradients and quadrupole couplings", "method": {"name": "r²SCAN", "program": "dft", "known_error": "In our tests on 74 crystals, 83 quadrupole couplings of various elements lay typically 10% from the measured ones, and within 25% four times in five, though small ones can be far off."}, "notes": ["The gradients are for atoms at rest. Vzz is the tensor's principal value of largest size. A coupling is the size of eQVzz/h, for the isotope's tabulated quadrupole moment Q (Stone, IAEA, INDC(NDS)-0833, 2021). A site's number counts its element's sites in the structure's order.", "Spin–orbit coupling is left out, which can move the gradients at and beside Pt. In our tests it moved some heavy elements' by next to nothing, and Bi's in Bi₂Se₃ by over half.", "The remaining notes are on the crystal's structure and ground state.", "The gap of an oxide of Zn, Cd, In or tetravalent Sn in r²SCAN is often half the real one."], "structure": {"cell": {"a": 5.622, "b": 3.185, "c": 5.725, "beta": 110.38}, "sites": [["Na", "1a", 0, 0, 0], ["Na", "1f", 0, 0.5, 0.5], ["Cd", "1e", 0.5, 0.5, 0], ["Pt", "1g", 0.5, 0, 0.5], ["O", "2m", 0.2862, 0, 0.728], ["O", "2n", 0.2948, 0.5, 0.2988]], "relaxed_in": "r²SCAN", "starting_structure": "a calculated one from the Alexandria database"}, "values": {"sites": {"Na1": {"Vzz_1e21_V_per_m2": -0.44, "asymmetry": 0.38, "Vzz_axis": "at 44° to its shortest bond (to O)", "isotope": "23Na", "quadrupole_coupling_size_MHz": 1.11, "highest_NQR_line_MHz": 0.568}, "Na2": {"Vzz_1e21_V_per_m2": 1.14, "asymmetry": 0.7, "Vzz_axis": "along c", "isotope": "23Na", "quadrupole_coupling_size_MHz": 2.86, "highest_NQR_line_MHz": 1.54}, "Cd": {"Vzz_1e21_V_per_m2": 15.2, "asymmetry": 0.22}, "Pt": {"Vzz_1e21_V_per_m2": null}, "O1": {"Vzz_1e21_V_per_m2": 11.9, "asymmetry": 0.02, "isotope": "17O", "quadrupole_coupling_size_MHz": 7.35, "highest_NQR_line_MHz": 2.21}, "O2": {"Vzz_1e21_V_per_m2": -12.8, "asymmetry": 0.51, "isotope": "17O", "quadrupole_coupling_size_MHz": 7.93, "highest_NQR_line_MHz": 2.28}}}, "ground_state": {"method": "r²SCAN", "program": "dft", "energy_above_hull_meV_per_atom": 43, "magnetic_order": "none"}, "notes_on_the_results": {"notes": ["In 10²¹ V/m², Vzz comes out as −22.8 (asymmetry 0.19) at Pt. That isn't given as a value, since it's what is left of large parts that cancel, on which our codes have disagreed."]}, "run_times": {"this_property": ["r²SCAN single point with electric field gradients (8 atoms, 384 k-points): 17 s on 4 vCPUs (Intel Xeon)."]}}